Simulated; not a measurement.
{"formula": "La3NiInS7", "space_group": "P6_3", "property": "spontaneous polarisation and its reversal", "method": {"name": "r²SCAN, with a search for a non-polar structure from which the Berry phase could be followed, at 0 K", "program": "The DFT code, with our own scripts for that search", "known_error": "The error of these figures isn't known, since our tests against measurement counted no such run."}, "notes": ["Of six far references that were found, DFT was given only the two that a learned potential, PET-OMat, chose after relaxing each itself. No value here is the potential's.", "References were sought only in the crystal's primitive cell. An antipolar order that needs a larger cell wasn't tried, and could lie far lower, even below the crystal.", "The search can miss a real ferroelectric, as in our tests it did NaNO₂, which reverses by turning its groups.", "The remaining notes are on the crystal's structure and ground state.", "r²SCAN can choose the wrong magnetic order, or give one to a crystal that really has none."], "caution": "Some of these results are doubtful; see the notes after them.", "values": {"spontaneous_polarisation_μC_per_cm2": null, "switching_barrier_upper_bound_meV_per_atom": null, "polar_well_depth_upper_bound_meV_per_atom": null, "ideal_switching_field_upper_bound_MV_per_cm": null}, "structure": {"cell": {"a": 10.111, "c": 6.391}, "sites": [["La", "6c", 0.1541, 0.3734, 0], ["Ni", "2a", 0, 0, 0.3247], ["In", "2b", "1/3", "2/3", 0.4296], ["S", "2b", "1/3", "2/3", 0.806], ["S", "6c", 0.0809, 0.5642, 0.2648], ["S", "6c", 0.0939, 0.2203, 0.5874]], "relaxed_in": "r²SCAN", "starting_structure": "a measured one from the Crystallography Open Database"}, "ground_state": {"method": "r²SCAN", "program": "dft", "energy_above_hull_meV_per_atom": 8, "magnetic_order": "antiferromagnetic"}, "notes_on_the_results": {"notes": ["This run failed a check, so its figures are only in these notes, as calculated, and aren't given as values. The non-polar structure that was found is so distant that, without a firm path to it, it says little of the polar well.", "No firm polarisation or barrier is given. The reference is a non-polar structure halfway to the reversed crystal, but it came out with no gap, or one under 0.15 eV, which in a magnet may be a failing of the calculation. Followed across the little gap that is left, its path gives a polarisation of 31.8 μC/cm² along −c and a barrier of 155 meV per atom, which are too unsure to be given as values. Each atom is taken straight to a nearby place of its kind in the reversed copy, so routes on which a group turns far, and most on which layers slide, aren't tried.", "Relaxed with its symmetry held, the reference has space group P-1, and came out 155 meV per atom above the crystal.", "With its own axes and origin, it has a = 6.603 Å, b = 9.674 Å, c = 9.697 Å, alpha = 64.01°, beta = 86.42° and gamma = 89.71°, with La at 2i (0.1739, 0.8057, 0.7889), La at 2i (0.2856, 0.816, 0.3632), La at 2i (0.3051, 0.3861, 0.8468), Ni at 1a (0, 0, 0), Ni at 1d (0.5, 0, 0), In at 2i (0.2646, 0.2516, 0.4376), S at 1b (0, 0, 0.5), S at 1c (0, 0.5, 0), S at 1f (0.5, 0, 0.5), S at 1h (0.5, 0.5, 0.5), S at 2i (0.0543, 0.6093, 0.6169), S at 2i (0.2135, 0.1024, 0.1089), S at 2i (0.2595, 0.1317, 0.7506), S at 2i (0.2821, 0.7827, 0.086) and S at 2i (0.4621, 0.3611, 0.185).", "Another reference, in space group P6_3/mmc, lies 254 meV per atom above the crystal. It gives no polarisation, since it came out with no gap, or one under 0.15 eV, which in a magnet may be a failing of the calculation.", "The lowest reference did relax, but we give no depth for the polar well where a calculation on its route failed or is in doubt.", "The search found only far references, which take a large shear, or a shift of over 1.2 Å for some atom or 0.56 Å as a root mean square. A real crystal may well not switch by so long a route.", "The remaining notes are on the crystal's structure and ground state.", "Without a U, the gap in r²SCAN of a compound with moments on an open d shell can be several times too narrow."]}, "run_times": {"this_property": ["The learned potential PET-OMat, screening of polarisation-switching paths (24 atoms, 6 paths): 38 s on 4 vCPUs (AMD EPYC).", "r²SCAN relaxation, 6 runs (24 atoms, spin-polarised): from 45 s (45 k-points, 2 steps) to 3.0 min (112 k-points, 8 steps) on 16 vCPUs, summing to 9.6 min.", "r²SCAN single point, 2 runs (24 atoms, spin-polarised): 55 s (80 k-points) and 66 s (225 k-points) on 16 vCPUs (Intel Xeon).", "r²SCAN single point with band energies, 2 runs (24 atoms, 80 k-points, spin-polarised): 1.8 min (bands at 30 k-points) and 2.1 min (bands at 149 k-points) on 16 vCPUs (Intel Xeon).", "r²SCAN single point with Berry-phase polarisation, 10 runs (24 atoms, 36 k-points, spin-polarised): 24 to 88 s each on 16 vCPUs, summing to 9.2 min.", "Together these used 6.6 vCPU-hours."]}}